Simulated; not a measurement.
{"step": "Ru(EtCp)* + O* → Ru(cyclo[C(CHCH3)CHCHCHCH])* + OH*", "abbreviations": {"EtCp": "ethylcyclopentadienyl, C7H9"}, "face": "Ru(0001)", "about": "Part of a network of reactions for the thermal atomic layer deposition of Ru on itself. The slab was cut from the crystal at rev-vdW-DF2's lattice (a = 2.711, c = 4.276 Å), and is 6.4 Å thick, with its lowest 50% of atoms held. In rev-vdW-DF2's tests of this slab with Cl, CO and an adatom, a finer k-mesh than the energies' moved an energy of adsorption by up to 0.01 eV (0.5%), a wider cell (where the site was the same) by 0.01 eV (0.6%), and more held layers by 0.07 eV (3.3%), where the percentages are of those energies' mean size.", "method": "Plane-wave PAW DFT in our DFT code. rev-vdW-DF2 made the structures and vibrations, from starts that learned potentials proposed, and r²SCAN+rVV10, optB88-vdW and RPBE are single points on those structures. optB88-vdW is close kin to rev-vdW-DF2, so their agreement shows little, and RPBE has no dispersion, so it binds large fragments too weakly. A star marks what is adsorbed. Each fragment is alone in its cell on a clean face, where a film that grows is crowded and rough. Energies are electronic, with no zero-point energy unless they say so. The slab is Ru64, with its lowest 32 atoms held, in a cell of 1.02 nm² by 25 Å, with a dipole correction. Its k-mesh is 2×2 shifted for structures and 3×3 shifted for energies, which are extrapolated from a Gaussian smearing of 0.2 eV. Each energy had a search for lower electronic states. rev-vdW-DF2's also tested for a magnet, and the other methods have spin only where it found one. Wavenumbers are with the slab held still, so by the reduced mass the stretch of a bond to one of its atoms is too low, by up to about half where that atom is much the lighter. Reactants and products are each at their lowest found, and apart, from runs that aren't among those timed here. Atoms count as bonded within 1.22 times the sum of their covalent radii plus 0.1 Å, and hollows of different stacking aren't told apart.", "search": "The learned potential PET-MAD began 18 scans and 40 guesses with the bonds half made, and refined the lowest, which it also tried at 24 other places. Another learned potential climbed from 32 copies of the lowest tops. DFT tried 4 of the lowest paths, and a lower one may exist. Moves between sites and conformers are taken to be faster than the step. One calculator jumped between all these structures, which is the likely cause of any warning on its trajectory's energy.", "known_errors": ["Against 15 barriers of small molecules on Ru, Rh, Ir and NiAl, derived from measurements (three are those of functionals that match molecular beams, one of them RPBE), the mean absolute error was 0.41 eV (46% of the mean size) in rev-vdW-DF2, 0.50 (55%) in r²SCAN+rVV10, 0.35 (39%) in optB88-vdW and 0.16 (18%) in RPBE. On average rev-vdW-DF2 put the 7 from the gas 0.56 eV (77%) too low, the 5 splittings on the surface 0.29 eV (31%) too low and the 3 recombinations 0.28 eV (22%) too high. In rev-vdW-DF2, 29 differences between them of over 0.2 eV (0.87 on average) were 58% off, and 86% had the right sign. So rev-vdW-DF2 missed our pass mark (0.2 eV and 25%, with differences under 50% off and 85% right in sign). RPBE met it. Trends between faces are barely tested. No measured case had a halogen, a precursor or a large ligand, or was on Mo or a silicide.", "In all 26 whole reactions that were checked against tabulated enthalpies (of metal halides, carbonyls and RuO₄), all four methods put the way from the gaseous precursor to the film too far uphill, by a mean 1.6 to 1.9 eV a molecule (47% to 57% of the mean size). Their spread doesn't show this error, and how it's shared among the steps is unknown.", "A random 162 steps were searched again on PET-MAD alone, about three times as hard and from another seed. In rev-vdW-DF2 its top was over 0.1 eV lower (about 14% of a typical barrier) in 24, and that much higher in 11. Only 10 of the lower ones were converged saddles that lead to the products, and those were at most 0.5 eV lower.", "As a test of the program alone, VASP made r²SCAN+rVV10 single points on the same structures for 1099 steps of smaller fragments without spin. Its barriers differed from our DFT code's by a mean 0.004 eV (0.6% of their mean size), and by at most 0.03."], "outcome": "The top is a saddle that was converged on DFT's forces, with a negative curvature along its mode. DFT relaxations from its two sides gave the structures before and after it. Those could stop at 0.05 eV/Å, so either may be a shelf and no true minimum.", "top_above_the_reactants_eV": {"rev-vdW-DF2": 1.49, "r²SCAN+rVV10": 1.64, "optB88-vdW": 1.52, "RPBE": 1.49, "range": "0.15 eV, 10% of their mean size (0.15 eV without RPBE)"}, "reaction_energy_eV": {"rev-vdW-DF2": 0.57, "r²SCAN+rVV10": 0.57, "optB88-vdW": 0.78, "RPBE": 1.54, "range": "0.97 eV, 112% of their mean size (0.21 eV without RPBE)", "signs": "agree"}, "rates": {"about": "By transition-state theory, at kT/h over the highest in free energy of the top and the two sides, with no tunnelling, diffusion or count of equivalent paths. Where two fragments meet, a constant is per site, and is to be multiplied by both coverages. The adsorbate's atoms vibrate harmonically on a rigid slab, with imaginary modes and those under 50 cm⁻¹ raised to that, which understates the entropy of what is loosely bound.", "°C": [200, 300, 400], "forward": {"rev-vdW-DF2_zero_point_change_to_the_top_eV": -0.16, "rev-vdW-DF2_prefactor_over_the_top_at_300_°C_per_s": "3.6e+12", "log10_rate_constant_per_s": {"rev-vdW-DF2": [-1.7, 0.9, 2.6], "r²SCAN+rVV10": [-3.2, -0.4, 1.5], "optB88-vdW": [-2.0, 0.6, 2.4], "RPBE": [-3.2, -0.5, 1.4], "range": [1.5, 1.4, 1.2], "range_without_RPBE": [1.5, 1.3, 1.1]}}, "backward": {"rev-vdW-DF2_zero_point_change_to_the_top_eV": 0.0, "rev-vdW-DF2_prefactor_over_the_top_at_300_°C_per_s": "9.3e+13", "log10_rate_constant_per_s": {"rev-vdW-DF2": [4.2, 5.9, 7.1], "r²SCAN+rVV10": [2.7, 4.7, 6.0], "optB88-vdW": [6.1, 7.5, 8.5], "RPBE": [13.0, 13.1, 13.1], "range": [10.3, 8.4, 7.1], "range_without_RPBE": [3.4, 2.8, 2.5]}}}, "in_rev-vdW-DF2": {"apart": {"Ru(EtCp)*": "Ru to 3 Ru", "O*": "O to 3 Ru", "Ru(cyclo[C(CHCH3)CHCHCHCH])*": "Ru to 3 Ru; C to 1 Ru (×5)", "OH*": "O to 3 Ru"}, "along_the_path": {"before": {"eV_against_the_top_on_the_structures_mesh": -1.06, "parting_C6–H7_Å": 1.1, "forming_H7–O18_Å": 2.35, "bonded": "Ru to 3 Ru; O to 3 Ru"}, "top": {"eV_against_the_top_on_the_structures_mesh": 0.0, "parting_C6–H7_Å": 1.55, "forming_H7–O18_Å": 1.09, "bonded": "Ru to 3 Ru; O to 3 Ru"}, "after": {"eV_against_the_top_on_the_structures_mesh": -0.03, "parting_C6–H7_Å": 1.94, "forming_H7–O18_Å": 1.0, "bonded": "Ru to 3 Ru; O to 3 Ru"}}, "at_the_top": {"bonds_to_the_slab_Å": {"Ru1–Ru(s)": [2.41, 2.46, 2.49], "O18–Ru(s)": [2.09, 2.12, 2.25]}, "own_bonds_Å": {"C2–C6": 1.51, "Ru1–C9": 2.42, "C6–C9": 1.41, "Ru1–C10": 2.29, "C9–C10": 1.46, "Ru1–C12": 2.26, "C10–C12": 1.42, "Ru1–C14": 2.23, "C12–C14": 1.43, "Ru1–C16": 2.26, "C9–C16": 1.45, "C14–C16": 1.43}, "bader_charge_e": -0.52, "bader_charges_e": {"Ru1": 0.23, "C2": 0.03, "C6": -0.11, "C9": -0.04, "C10": -0.11, "C12": -0.09, "C14": -0.1, "C16": -0.12, "O18": -1.01}, "work_function_eV": {"clean": 5.3, "with_it": 4.31}, "d_band_centre_of_the_bonded_atoms_when_clean_eV": -1.46, "largest_move_of_a_slab_atom_Å": 0.16, "wavenumbers_cm-1": "522i 33 51 67 85 100 127 156 163 208 245 275 289 322 341 443 451 538 554 622 680 782 785 807 835 870 882 914 987 1004 1014 1036 1043 1050 1062 1176 1232 1288 1326 1336 1363 1383 1393 1432 1437 1573 2902 2953 3010 3023 3133 3141 3146 3157", "structure_Å": "Ru1 0.00 0.00 1.81; C2 2.51 -2.82 4.24; H3 3.18 -2.31 3.52; H4 2.76 -2.44 5.25; H5 2.76 -3.89 4.21; C6 1.06 -2.59 3.90; H7 1.11 -3.25 2.50; H8 0.34 -3.35 4.24; C9 0.55 -1.28 3.79; C10 -0.85 -0.87 3.74; H11 -1.70 -1.55 3.76; C12 -0.92 0.55 3.79; H13 -1.84 1.14 3.82; C14 0.41 1.06 3.72; H15 0.69 2.11 3.72; C16 1.30 -0.05 3.65; H17 2.39 0.02 3.61; O18 1.24 -3.75 1.53; Ru(s) 1.41 -0.78 0.02; Ru(s) -0.08 1.73 0.05; Ru(s) -1.56 -0.83 0.04; Ru(s) 2.60 -3.10 0.03; Ru(s) 1.29 -5.42 0.03; Ru(s) -0.06 -3.13 0.02"}}, "notes": ["In RPBE the top lies below the reactants or the products, so the barrier is only the rise to the higher of those."], "doubts": ["Some of these results are doubtful; see the notes after them."], "notes_on_the_results": {"doubts": ["Ru(cyclo[C(CHCH3)CHCHCHCH])* has a ring that lies on the slab, and holds its Ru by only one carbon, so it's well on the way to splitting."]}, "run_times": ["a search for a fragment's poses with the learned potential PET-MAD (81 atoms): 197 s on 16 vCPUs (AMD EPYC).", "a search for a step's saddles with the learned potential PET-MAD (82 atoms): 557 s on 16 vCPUs (AMD EPYC).", "rev-vdW-DF2 search for a saddle and its ends in our DFT code, with the learned potential PET-MAD choosing the steps, 2 runs (82 atoms): 461 to 953 s each on 16 vCPUs (AMD EPYC).", "rev-vdW-DF2 relaxation of a slab in our DFT code (64 atoms): 29 s on 16 vCPUs (AMD EPYC).", "rev-vdW-DF2 single point on a slab in our DFT code, with a search for lower electronic states, 3 runs (64 to 82 atoms): 18 to 319 s each on 16 vCPUs (AMD EPYC).", "r²SCAN+rVV10 single point on a slab in our DFT code, with a search for lower electronic states, 2 runs (64 to 82 atoms): 115 to 167 s each on 16 vCPUs (AMD EPYC).", "optB88-vdW single point on a slab in our DFT code, with a search for lower electronic states, 2 runs (64 to 82 atoms): 35 to 62 s each on 16 vCPUs (AMD EPYC).", "RPBE single point on a slab in our DFT code, with a search for lower electronic states, 2 runs (64 to 82 atoms): 31 to 66 s each on 16 vCPUs (AMD EPYC).", "searches for saddles and their ends with a learned potential, and not DFT (82 atoms): 22 s on one shared H100.", "rev-vdW-DF2 force constants of an adsorbate by finite differences in our DFT code, 3 runs (82 atoms): 452 to 483 s each on 16 vCPUs (AMD EPYC)."]}